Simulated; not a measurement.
{"formula": "Bi2IrO6", "space_group": "P4_2/mnm", "property": "Mössbauer parameters", "of": {"nucleus": "193Ir"}, "method": {"name": "r²SCAN", "program": "dft", "known_error": "These runs use the DFT code's usual PAW data, as the ground state did."}, "notes": ["The hyperfine field rests on the calculated magnetic order, leaves out its orbital and dipolar parts, which can be as large, and isn't given as a value. It has hardly been tested at this nucleus, and may be several times off.", "Spin–orbit coupling is left out, which can move the gradients at and beside Bi and Ir. In our tests it moved some heavy elements' by next to nothing, and Bi's in Bi₂Se₃ by over half.", "The gradients are those of the magnetic state, whose order, uneven filling of the orbitals or slight distortion can give a site a gradient or an asymmetry that the structure's symmetry forbids.", "The gradient at Ir depends on how its open d shell is filled, which spin–orbit coupling, left out here, can change. In our tests on four salts of Fe with nearly degenerate d orbitals, the splittings were mostly 1.6 to 3 times too large.", "The remaining notes are on the crystal's structure and ground state.", "Without a U, r²SCAN can turn an insulating oxide or halide with moments into a metal.", "The magnetic orders were compared without spin–orbit coupling, which is strong on Ir, and can change which is lowest.", "r²SCAN can give a metal moments that are too large, or that the real one lacks, and can choose the wrong order."], "caution": "The crystal's structure or ground state is in some doubt; see the notes after the results.", "structure": {"cell": {"a": 5.003, "c": 10.126}, "sites": [["Bi", "4e", 0, 0, 0.3322], ["Ir", "2a", 0, 0, 0], ["O", "4f", 0.2708, 0.2708, 0], ["O", "8j", 0.3192, 0.3192, 0.3508]], "relaxed_in": "r²SCAN", "starting_structure": "a calculated one from the Open Quantum Materials Database"}, "values": {"sites": {"Ir": {"isomer_shift_mm_per_s": -0.03, "quadrupole_splitting_mm_per_s": 2.69, "Vzz_1e21_V_per_m2": 17.4, "asymmetry": 0.1, "Vzz_axis": "at right angles to c", "contact_hyperfine_field_T": null}}}, "ground_state": {"method": "r²SCAN", "program": "dft", "energy_above_hull_meV_per_atom": 57, "magnetic_order": "antiferromagnetic"}, "notes_on_the_results": {"notes": ["The parameters are for atoms at rest. Velocities are for the γ ray of 73 keV. The splitting has the sign of eQVzz, for the ground level's tabulated quadrupole moment Q of +751 mb (Stone, IAEA, INDC(NDS)-0833, 2021).", "At Ir the calculation gives a contact hyperfine field of size 42.9 T.", "By Löwdin's projections in the DFT code, Ir's d orbitals hold 6.73 electrons, and dxy + dx²−y² − (dxz + dyz)/2 − dz² is −0.06, with z along the axis of Vzz. These counts move charge from anions to cations, so they compare only between sites with like neighbours, and to about 0.03 electron. A positive imbalance makes Vzz more positive, but uneven p orbitals, which aren't counted, often outweigh it.", "The isomer shift is against Ir metal, from the density at the nucleus by a straight line that is fitted to the measured shifts of 7 sites. So few sites make the known error itself unsure, and five of them are complex ions, which we calculated in salts of our own choice.", "The remaining notes are on the crystal's structure and ground state.", "Another structure of this formula, one built by analogy with a form of Bi₂OsO₆, in space group Pc, lies 41 meV per atom below the crystal."]}, "run_times": {"this_property": ["r²SCAN single point with electric field gradients (36 atoms, 192 k-points, spin-polarised): 3.0 min on 16 vCPUs (Intel Xeon).", "r²SCAN single point with electric field gradients on a coarser k-mesh as a check (36 atoms, 108 k-points, spin-polarised): 2.2 min on 16 vCPUs (Intel Xeon).", "r²SCAN single point (36 atoms, 192 k-points, spin-polarised): 3.4 min on 16 vCPUs (AMD EPYC).", "Together these used 2.3 vCPU-hours."]}}